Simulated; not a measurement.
{"formula": "CaY2S4", "space_group": "Pnma", "property": "point defect", "of": {"defect": "Mg on Y's site", "site": ["Y", "4c", 0.3917, 0.25, 0.9168]}, "method": {"name": "HSE06 supercell at one k-point, with the atoms held where r²SCAN left them after a search in PBEsol, and corrected for its size", "program": "VASP 6.6.1, with our DFT code for the band gap and the permittivities, and pydefect 0.10.1 for the correction", "known_error": "Only two deep acceptors' levels were checked, which were 0.06 and 0.13 eV deeper than measured; it binds localised holes less deeply than our study in r²SCAN, by up to 2 eV in the widest gaps."}, "notes": ["Charges from +1 to −1 were calculated, in a supercell of 84 atoms whose images lie 11.7 Å apart. There, at one mean-value k-point, away from Γ, VASP relaxed eleven defect structures with PBEsol, and then, with r²SCAN, the best at each charge that the defect held. A relaxation stops, often at its first step in the second functional, once it is predicted to gain under 4 meV more in the first or 8 meV in the second, and that gain is counted. One that runs out of steps may have up to 50 meV left. The size correction (after Kumagai and Oba) uses a static permittivity of 14.3 to 15.5 by axis. Of two sites it is on the one that is lowest at a charge of −1, by 0.05 eV in PBEsol. Its other charges were started only there, and on another site its levels may differ.", "This Mg has no valence electron left to give once the defect's charge is −1, so at +1 the further holes are on the host's atoms. Only the nearest neighbours are listed, so longer bonds may be left out.", "The remaining notes are on the crystal's structure and ground state.", "The gap in r²SCAN is typically 20 to 30% too narrow, by our tests."], "caution": "Some of these results are doubtful; see the notes after them.", "values": {"host_band_gap_eV": 2.47, "stable_charges": null, "transition_levels": [{"charges": "+1/-1", "above_valence_band_eV": null, "below_conduction_band_eV": null}]}, "structure": {"cell": {"a": 12.997, "b": 3.898, "c": 13.133}, "sites": [["Ca", "4c", 0.1298, 0.25, 0.0819], ["Y", "4c", 0.3541, 0.25, 0.2967], ["Y", "4c", 0.3917, 0.25, 0.9168], ["S", "4c", 0.0288, 0.25, 0.8824], ["S", "4c", 0.2442, 0.25, 0.4744], ["S", "4c", 0.2821, 0.25, 0.737], ["S", "4c", 0.4672, 0.25, 0.1173]], "relaxed_in": "r²SCAN", "starting_structure": "a calculated one from the Materials Project"}, "ground_state": {"method": "r²SCAN", "program": "our DFT code", "energy_above_hull_meV_per_atom": 0, "magnetic_order": "none"}, "notes_on_the_results": {"notes": ["VASP then ran HSE06 on three of the defect's structures and on the perfect cell, with the atoms held. Those are the states that were stable in r²SCAN or might become so, and the hybrid hasn't tested any other charge. The valence-band top is the perfect cell's highest level, moved by r²SCAN's step from its k-point to the true top, and the gap of 2.5 eV is HSE06's by our DFT code.", "As the Fermi level rises through the gap, the defect's charge seems to go from +1 to −1. (+1/−1) isn't settled: at a charge of 0, the study in r²SCAN, with self-interaction taken out, traps its hole, and the hybrid binds it less than that study does, and by under 0.6 eV if at all, on a structure from that study. Whatever that state's energy, the charges +1 and −1 cross 0.22 eV above the valence-band top and 2.25 eV below the conduction-band bottom, so the acceptor level is at least that deep. The charge of +1 may not be stable at all, since the state at a charge of 0 may lie lower.", "Counting from the valence-band top, the study from r²SCAN's energies, in the same gap, has (0/−1) at 0.33 eV. That study's energy at a charge of 0 isn't plain r²SCAN's, whose self-interaction tends to spread a carrier. The trapped hole's energy is taken from its orbital, as calculated in the same structure without that carrier.", "At a charge of −1, it has 6 S at 2.64 to 2.80 Å, where Y had 6 S at 2.71 to 2.81 Å. At a charge of +1, it has 6 S at 2.50 to 2.87 Å, where Y had 6 S at 2.71 to 2.81 Å, and lies 0.4 Å off the site, and 2 S atoms have moved 0.9 Å off their sites, and two S have formed a bond of 2.13 Å.", "With self-interaction taken out, the study in r²SCAN traps a hole 0.33 eV from the valence-band top, at a charge of 0. Methods can differ by half an eV or more on such a carrier, even on one structure.", "These further numbers aren't settled. A state at a charge of 0 isn't counted, since a carrier is bound less than in r²SCAN with its self-interaction taken out. If it is counted, then by HSE06's own states, at +1, 0 and −1, the metastable (0/−1) lies 0.08 eV above the valence-band top.", "No starting structure put a second hole into the first one's distortion, so a state with two may lie lower than any here, which would deepen its level or add one.", "HSE06 often makes so wide a gap too narrow, by a few tenths of an eV or, in the widest, by over 2 eV, so levels may lie further from one edge or both than is given, and one just inside the true gap may be missed.", "The remaining notes are on the crystal's structure and ground state.", "Learned potentials relaxed some other structures of this formula and put them higher, and DFT didn't calculate them, so one may still be lower."]}, "run_times": {"this_property": ["Our DFT code, r²SCAN single point (28 atoms, 20 k-points): 20 s on 4 vCPUs (AMD EPYC).", "Our DFT code, HSE06 single point (28 atoms, 24 k-points): 3.9 min on 32 vCPUs (AMD EPYC).", "Our DFT code, r²SCAN single point with band energies (28 atoms, 32 k-points, bands at 4 k-points): 10 s on 16 vCPUs (AMD EPYC).", "Our DFT code, r²SCAN DFPT Γ-point phonons, permittivity and Born charges with their ground state (28 atoms, 24 k-points, further k-points of its own for the field's response): 3.6 min on 16 vCPUs (AMD EPYC).", "pydefect, finite-size charge corrections, 20 runs: 2 to 4 s each on 4 vCPUs, summing to 51 s.", "Its runs, timed or not, include those on the perfect crystal, and the semilocal search for the defect's structures."]}}